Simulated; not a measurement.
{"formula": "Ba5La", "space_group": "Cm", "property": "magnetic ground state among collinear orders", "method": {"name": "r²SCAN", "program": "dft", "known_error": "On metals with no moment on V to Ni or in an f shell in our tests, it told rightly whether a magnet has a net moment or is an antiferromagnet in 4 of 7, gave moments to 7 of 18 that have no magnetic order, and made weak magnets' moments several times too large. Its competing phases and elements may have used any of our builds. Put on one zero, their energies agreed within 0.13 meV per atom in nine of ten, but about one magnetic run in fifty ended in another state."}, "notes": ["The moments are spins alone, and a site's is that within a sphere whose radius is about 0.4 of its atom's shortest bond.", "A label such as Ba1 counts that element's sites, in the structure's order.", "The polarisation is averaged over about 0.1 eV."], "caution": "Some of these results are doubtful; see the notes after them.", "values": {"magnetic_order": "ferromagnetic", "kind_of_order_is_decided_in_this_method": true, "net_moment_μB_per_formula_unit": 0.83, "magnetisation_T": 0.027, "site_moments_μB": {"Ba1": 0.08, "Ba2": 0.06, "Ba3": 0.06, "Ba4": 0.05, "Ba5": 0.12, "La": 0.37}, "spin_polarisation_at_fermi_level_percent": 43, "list_of_orders": [{"order": "parallel spins", "energy_meV_per_magnetic_atom": 0}, {"order": "spins opposed in none of the La–La pairs at 4.35 Å, none at 8.36 Å and all at 10.64 Å (0.2 μB on La)", "energy_meV_per_magnetic_atom": 100}, {"order": "spins opposed in none of the La–La pairs at 4.35 Å, all at 8.36 Å and none at 10.64 Å (0.6 μB on La)", "energy_meV_per_magnetic_atom": 122}, {"order": "spins opposed in all of the La–La pairs at 4.35 Å, half at 8.36 Å and none at 10.64 Å (0.6 μB on La)", "energy_meV_per_magnetic_atom": 260}]}, "structure": {"cell": {"a": 16.098, "b": 4.519, "c": 10.286, "beta": 105.15}, "sites": [["Ba", "2a", 0, 0, 0], ["Ba", "2a", 0.0386, 0, 0.5981], ["Ba", "2a", 0.3181, 0, 0.6898], ["Ba", "2a", 0.3629, 0, 0.2402], ["Ba", "2a", 0.6622, 0, 0.3334], ["La", "2a", 0.7009, 0, 0.9326]], "relaxed_in": "r²SCAN", "starting_structure": "a calculated one from the Alexandria database"}, "ground_state": {"method": "r²SCAN", "program": "dft", "energy_above_hull_meV_per_atom": 44}, "notes_on_the_results": {"notes": ["By their coarse meshes of k-points, the list's energies can be several meV off.", "DFT often gives a metal weak moments that the real one lacks, so this one's may not be real.", "This is the lowest state found from ten collinear starts. The list's distances and energies, per La, are from rougher runs with fewer k-points, on one structure from earlier in the search, far from the final one. With the two compared states relaxed and with the full k-points, the best other state lies 133 meV per La higher."]}}